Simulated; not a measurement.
{"material": "Zr₃Ir on AlP(001)", "family": "metallic compounds on III–V and II–VI semiconductors", "design": {"semiconductor": "AlP", "face": "(001)", "contact": "Zr3Ir"}, "name": "Zr₃Ir on AlP(001)", "semiconductor": "AlP", "semiconductor_face": "(001)", "contact": "Zr3Ir", "contact_structure": "relaxed from COD 2020030", "contact_space_group": "I-42m", "spin": "none, so any magnetic order is left out", "terminating_element": null, "segregated_element": null, "method": "Periodic cells of alternating semiconductor and contact, each with two interfaces and its own orientation of the contact, which takes the strain. The learned potential PET-MAD chose each cell's endings and arrangement. Our DFT code then relaxed all but the semiconductor's middle in r²SCAN (PAW, 480 eV). A barrier joins r²SCAN's Fermi level to the bulk's HSE06 band edges through the electrostatic potential in that middle, with spin–orbit coupling in the valence edge. It and the interface energy are means of the cell's two interfaces. The interface energy is against the bulk semiconductor and the strained contact, whose strain energy is the learned potential's, at the chemical potentials given, and against the pure element for any added atoms. A relaxation has settled once its forces are under 0.12 eV/Å and the next step promises under 0.03 eV, or once they are under 0.35 eV/Å and two steps have gained under 0.03 eV.", "check_against_measurements": {"summary": "This method failed its comparison with measurements on such contacts. Against 47 published barriers of cleanly laid contacts on III–V crystals, nearly all pure metals and two on an antimony-covered face, it was 0.30 eV off (root mean square), and 0.19 eV too low on average. The difference between two contacts on one crystal was 0.22 eV off, which is worse than the 0.17 eV of predicting none, though the difference between two semiconductors under one metal did beat that. These compounds, the ordered alloys and interface energies are unchecked. So these values are this method's, and aren't known to be a real contact's.", "properties": {}}, "notes": ["every interface is clean and at 0 K; the search lets the outer 3 to 4 Å of each crystal mix, which for a reactive metal can take up most or all of the contact, as that may be only 11 Å thick", "the search is short and can miss the lowest arrangement, and the barriers have no image lowering or band bending", "the k-mesh is shifted to leave out the zone's centre, so states at a band's very edge aren't sampled; a negative barrier means that the Fermi level lies in the band, and its size is rough", "VASP supplied the band edges' small steps from the k-mesh to the true extrema, and the spin–orbit shift"], "caution": "Some of these results are doubtful; see the notes after them.", "electron_barrier_eV": 0.43, "hole_barrier_eV": 1.83, "hse06_band_gap_eV": 2.26, "interface_energy_J_per_m2": -0.11, "values_are": "means over the cells", "cells_without_a_result": 0, "barrier_standard_error_eV": 0.19, "barrier_standard_error_is": "from the difference between a cell's two interfaces", "chemical_potentials_against_the_elements_eV": {"Al": -0.75, "P": -0.75, "Zr": -0.39, "Ir": -1.16}, "cells": [{"contact_face": "(100)", "contact_strains_percent": [1.6, -4.4], "area_angstrom2": 59.9, "formula": "Al32Ir10P37Zr32", "electron_barrier_eV": 0.42, "hole_barrier_eV": 1.84, "interface_energy_J_per_m2": -0.12, "rough_electron_barriers_at_the_semiconductors_upper_and_lower_faces_from_the_field_in_its_middle_eV": [0.77, 0.07], "depth_of_the_deepest_atom_whose_bonding_differs_from_the_bulks_angstrom": 4.1, "k_mesh": [6, 2, 1], "largest_force_eV_per_angstrom": 0.097, "relaxation_settled": true, "thickest_mixed_layer_angstrom": 2.0, "contact_atoms": 42, "contact_atoms_over_3.6_angstrom_from_the_semiconductors": 22, "structure_from_the_learned_potential": {"lattice_angstrom": [[3.869, 3.869, 0.0], [-7.738, 7.738, 0.0], [-0.575, 4.046, 37.077]], "species": ["Zr", "Zr", "Zr", "Ir", "Zr", "Ir", "Zr", "Zr", "Zr", "P", "P", "P", "P", "Zr", "Zr", "Zr", "Al", "Al", "Al", "Al", "P", "P", "P", "P", "Al", "Al", "Al", "Al", "P", "P", "P", "P", "Al", "Al", "Al", "Al", "P", "P", "P", "P", "Al", "Al", "Al", "Al", "P", "P", "P", "P", "Al", "Al", "Al", "Al", "P", "P", "P", "P", "Al", "Al", "Al", "Al", "P", "P", "P", "P", "Al", "Al", "Al", "Al", "P", "P", "P", "P", "Al", "Al", "Al", "Al", "P", "P", "Zr", "P", "Ir", "Zr", "P", "P", "Zr", "Ir", "Zr", "Zr", "Zr", "Ir", "Zr", "Zr", "Zr", "Ir", "Zr", "Zr", "Zr", "Zr", "Zr", "Ir", "Ir", "Zr", "Zr", "Zr", "Zr", "Zr", "Zr", "Ir", "Ir", "Zr", "Zr"], "cartesian_positions_angstrom": [[-0.399, 7.523, -14.141], [1.721, 3.304, -13.883], [-6.486, 7.934, -13.889], [-1.998, 9.25, -12.988], [-3.442, 6.857, -12.814], [1.134, 5.87, -12.678], [-1.277, 4.471, -12.612], [-4.465, 9.645, -11.647], [-0.204, 1.396, -11.386], [1.262, 3.657, -11.384], [-5.823, 7.286, -11.397], [-2.176, 6.08, -10.678], [-2.483, 2.987, -10.536], [-0.899, 8.426, -10.549], [-0.104, 4.813, -9.633], [-4.051, 7.644, -9.433], [-2.965, 10.312, -9.301], [1.634, 1.996, -9.081], [-1.17, 1.851, -8.773], [-2.768, 5.519, -8.402], [-1.898, 7.673, -7.7], [1.853, 3.865, -7.579], [-5.877, 7.825, -7.544], [-1.793, 3.7, -7.407], [-0.046, 0.004, -6.161], [0.074, 3.885, -6.052], [-3.918, 3.84, -6.164], [-3.825, 7.741, -6.199], [0.0, 1.935, -4.788], [0.0, 5.804, -4.788], [-3.869, 5.804, -4.788], [-3.869, 9.673, -4.788], [-1.935, 9.673, -3.42], [1.935, 1.935, -3.42], [1.935, 5.804, -3.42], [-1.935, 5.804, -3.42], [-5.804, 7.738, -2.052], [1.935, 3.869, -2.052], [-1.935, 3.869, -2.052], [-1.935, 7.738, -2.052], [-3.869, 3.869, -0.684], [-3.869, 7.738, -0.684], [0.0, 0.0, -0.684], [0.0, 3.869, -0.684], [-3.869, 5.804, 0.684], [-3.869, 9.673, 0.684], [0.0, 1.935, 0.684], [0.0, 5.804, 0.684], [1.935, 5.804, 2.052], [-1.935, 5.804, 2.052], [-5.804, 5.804, 2.052], [1.935, 1.935, 2.052], [-1.935, 3.869, 3.42], [-1.935, 7.738, 3.42], [-5.804, 7.738, 3.42], [1.935, 3.869, 3.42], [0.0, 0.0, 4.788], [0.0, 3.869, 4.788], [-3.869, 3.869, 4.788], [-3.869, 7.738, 4.788], [-0.057, 1.924, 6.192], [0.03, 5.779, 6.144], [-3.814, 5.812, 6.157], [-3.922, 9.699, 6.161], [-5.806, 5.896, 7.427], [1.87, 1.966, 7.55], [-1.856, 5.698, 7.544], [-1.986, 1.954, 7.619], [-1.652, 7.787, 8.606], [-5.728, 7.755, 8.9], [1.672, 3.868, 8.985], [-1.929, 3.832, 9.102], [3.738, 3.74, 9.972], [-3.076, 7.293, 10.272], [-3.923, 4.18, 10.418], [-0.104, 3.81, 10.719], [-3.458, 9.531, 11.232], [-1.123, 6.124, 11.56], [-5.45, 7.76, 11.606], [-0.171, 1.524, 11.66], [-3.483, 5.926, 12.264], [-1.894, 8.378, 13.041], [0.95, 3.849, 13.17], [-3.038, 3.789, 13.189], [-4.228, 10.68, 13.439], [1.18, 1.419, 13.653], [-0.853, 5.472, 14.069], [-1.456, 2.108, 14.132], [-4.82, 7.533, 14.742], [-2.85, 9.462, 15.454], [-3.642, 4.537, 15.56], [1.358, 3.215, 15.738], [0.255, 0.465, 16.496], [-1.139, 3.857, 16.572], [-2.283, 7.102, 16.602], [0.858, 5.797, 17.189], [-5.081, 6.09, 17.799], [-4.657, 9.307, 17.738], [0.064, 2.695, 18.771], [-0.737, 7.395, 18.841], [2.503, 4.143, 18.761], [-2.196, 4.952, 18.846], [-3.292, 7.881, 19.9], [-6.541, 7.498, 19.826], [0.862, 5.768, 20.34], [-4.375, 5.122, 21.173], [2.29, 2.561, 21.055], [-1.048, 3.838, 21.037], [-2.959, 9.624, 22.089], [-1.74, 6.343, 22.177], [-0.36, 1.352, 21.968]]}, "structure_relaxed_in_r2scan": {"lattice_angstrom": [[3.869, 3.869, 0.0], [-7.738, 7.738, 0.0], [-0.523, 4.082, 37.041]], "species": ["Zr", "Zr", "Zr", "Ir", "Zr", "Ir", "Zr", "Zr", "Zr", "P", "P", "P", "P", "Zr", "Zr", "Zr", "Al", "Al", "Al", "Al", "P", "P", "P", "P", "Al", "Al", "Al", "Al", "P", "P", "P", "P", "Al", "Al", "Al", "Al", "P", "P", "P", "P", "Al", "Al", "Al", "Al", "P", "P", "P", "P", "Al", "Al", "Al", "Al", "P", "P", "P", "P", "Al", "Al", "Al", "Al", "P", "P", "P", "P", "Al", "Al", "Al", "Al", "P", "P", "P", "P", "Al", "Al", "Al", "Al", "P", "P", "Zr", "P", "Ir", "Zr", "P", "P", "Zr", "Ir", "Zr", "Zr", "Zr", "Ir", "Zr", "Zr", "Zr", "Ir", "Zr", "Zr", "Zr", "Zr", "Zr", "Ir", "Ir", "Zr", "Zr", "Zr", "Zr", "Zr", "Zr", "Ir", "Ir", "Zr", "Zr"], "cartesian_positions_angstrom": [[-0.366, 7.531, -14.14], [1.744, 3.305, -13.911], [-6.495, 7.937, -13.881], [-2.021, 9.224, -13.009], [-3.446, 6.862, -12.796], [1.207, 5.878, -12.701], [-1.214, 4.474, -12.626], [-4.451, 9.661, -11.679], [-0.196, 1.369, -11.358], [1.224, 3.655, -11.414], [-5.804, 7.283, -11.411], [-2.177, 6.057, -10.689], [-2.523, 2.969, -10.507], [-0.936, 8.458, -10.509], [-0.171, 4.744, -9.613], [-4.042, 7.671, -9.423], [-3.03, 10.38, -9.299], [1.681, 2.061, -9.08], [-1.183, 1.875, -8.766], [-2.802, 5.507, -8.397], [-1.878, 7.64, -7.703], [1.859, 3.884, -7.56], [-5.897, 7.89, -7.552], [-1.812, 3.696, -7.375], [-0.046, 0.002, -6.16], [0.063, 3.892, -6.053], [-3.939, 3.833, -6.18], [-3.821, 7.742, -6.226], [0.0, 1.935, -4.788], [0.0, 5.804, -4.788], [-3.869, 5.804, -4.788], [-3.869, 9.673, -4.788], [-1.935, 9.673, -3.42], [1.935, 1.935, -3.42], [1.935, 5.804, -3.42], [-1.935, 5.804, -3.42], [-5.804, 7.738, -2.052], [1.935, 3.869, -2.052], [-1.935, 3.869, -2.052], [-1.935, 7.738, -2.052], [-3.869, 3.869, -0.684], [-3.869, 7.738, -0.684], [0.0, 0.0, -0.684], [0.0, 3.869, -0.684], [-3.869, 5.804, 0.684], [-3.869, 9.673, 0.684], [0.0, 1.935, 0.684], [0.0, 5.804, 0.684], [1.935, 5.804, 2.052], [-1.935, 5.804, 2.052], [-5.804, 5.804, 2.052], [1.935, 1.935, 2.052], [-1.935, 3.869, 3.42], [-1.935, 7.738, 3.42], [-5.804, 7.738, 3.42], [1.935, 3.869, 3.42], [0.0, 0.0, 4.788], [0.0, 3.869, 4.788], [-3.869, 3.869, 4.788], [-3.869, 7.738, 4.788], [-0.052, 1.921, 6.192], [0.032, 5.781, 6.141], [-3.814, 5.808, 6.15], [-3.922, 9.696, 6.156], [-5.807, 5.862, 7.432], [1.877, 1.951, 7.566], [-1.858, 5.695, 7.55], [-1.983, 1.95, 7.627], [-1.657, 7.769, 8.629], [-5.686, 7.725, 8.898], [1.667, 3.864, 8.98], [-1.923, 3.83, 9.102], [3.752, 3.714, 9.93], [-3.148, 7.322, 10.26], [-3.92, 4.157, 10.427], [-0.102, 3.825, 10.75], [-3.531, 9.526, 11.225], [-1.192, 6.107, 11.532], [-5.508, 7.727, 11.619], [-0.189, 1.496, 11.652], [-3.557, 5.924, 12.28], [-1.956, 8.365, 13.048], [0.95, 3.838, 13.14], [-3.094, 3.75, 13.1], [-4.266, 10.681, 13.473], [1.158, 1.426, 13.638], [-0.845, 5.474, 14.053], [-1.475, 2.13, 14.103], [-4.828, 7.457, 14.681], [-2.913, 9.478, 15.494], [-3.612, 4.532, 15.489], [1.367, 3.282, 15.735], [0.228, 0.556, 16.394], [-1.128, 3.907, 16.584], [-2.252, 7.089, 16.527], [0.903, 5.848, 17.143], [-5.057, 6.111, 17.673], [-4.648, 9.351, 17.684], [0.116, 2.716, 18.747], [-0.675, 7.451, 18.801], [2.567, 4.158, 18.736], [-2.15, 5.031, 18.824], [-3.27, 7.898, 19.837], [-6.525, 7.464, 19.808], [0.921, 5.797, 20.312], [-4.282, 5.149, 21.146], [2.289, 2.6, 21.07], [-0.993, 3.874, 21.005], [-2.908, 9.67, 22.005], [-1.703, 6.439, 22.072], [-0.328, 1.337, 21.913]]}}, {"contact_face": "(100)", "contact_strains_percent": [1.6, -4.4], "area_angstrom2": 59.9, "formula": "Al32Ir10P36Zr36", "electron_barrier_eV": 0.44, "hole_barrier_eV": 1.82, "interface_energy_J_per_m2": -0.09, "rough_electron_barriers_at_the_semiconductors_upper_and_lower_faces_from_the_field_in_its_middle_eV": [0.55, 0.33], "depth_of_the_deepest_atom_whose_bonding_differs_from_the_bulks_angstrom": 4.2, "k_mesh": [6, 2, 1], "largest_force_eV_per_angstrom": 0.097, "relaxation_settled": true, "thickest_mixed_layer_angstrom": 2.4, "contact_atoms": 46, "contact_atoms_over_3.6_angstrom_from_the_semiconductors": 24, "structure_from_the_learned_potential": {"lattice_angstrom": [[-3.869, 3.869, 0.0], [-7.738, -7.738, 0.0], [-1.747, -4.003, 38.25]], "species": ["Zr", "Zr", "Zr", "Ir", "Ir", "Zr", "Zr", "Zr", "P", "Zr", "P", "Zr", "P", "P", "Zr", "Al", "Al", "Zr", "Al", "Al", "P", "P", "P", "P", "Al", "Al", "Al", "Al", "P", "P", "P", "P", "Al", "Al", "Al", "Al", "P", "P", "P", "P", "Al", "Al", "Al", "Al", "P", "P", "P", "P", "Al", "Al", "Al", "Al", "P", "P", "P", "P", "Al", "Al", "Al", "Al", "P", "P", "P", "P", "Al", "Al", "Al", "Al", "P", "P", "P", "P", "Al", "Al", "Al", "Al", "Zr", "Zr", "P", "P", "Zr", "Zr", "P", "P", "Zr", "Zr", "Ir", "Zr", "Ir", "Zr", "Zr", "Zr", "Zr", "Zr", "Ir", "Ir", "Zr", "Zr", "Zr", "Zr", "Zr", "Zr", "Zr", "Ir", "Ir", "Zr", "Zr", "Zr", "Zr", "Zr", "Ir", "Ir", "Zr", "Zr"], "cartesian_positions_angstrom": [[-6.441, 0.922, -14.418], [-6.815, -5.14, -14.026], [-9.94, -4.619, -13.884], [-8.101, -0.749, -13.15], [-4.789, 2.449, -12.989], [-5.718, -2.149, -13.068], [-3.411, 0.086, -12.793], [-8.04, -6.52, -11.649], [-6.145, -4.436, -11.514], [-8.536, -3.036, -11.504], [-2.638, 2.605, -11.3], [-6.946, 0.583, -11.124], [-4.879, -1.14, -10.84], [-1.706, -1.03, -10.819], [-3.372, 0.587, -9.602], [-5.749, -5.68, -9.129], [-6.539, -2.177, -9.324], [-3.749, 3.744, -9.087], [-8.733, -5.159, -9.218], [-1.946, -1.974, -8.568], [-5.864, -0.244, -7.659], [-5.775, -3.782, -7.68], [-9.566, -3.706, -7.434], [-1.945, 0.075, -7.417], [-7.619, -3.862, -6.156], [-3.879, -3.853, -6.198], [-3.956, -0.016, -6.15], [-7.68, -7.741, -6.076], [-7.738, -1.935, -4.788], [-3.869, -1.935, -4.788], [-3.869, 1.935, -4.788], [-7.738, -5.804, -4.788], [-5.804, -5.804, -3.42], [-5.804, -1.935, -3.42], [-1.935, -1.935, -3.42], [-1.935, 1.935, -3.42], [-5.804, -3.869, -2.052], [-5.804, 0.0, -2.052], [-1.935, 0.0, -2.052], [-9.673, -3.869, -2.052], [-7.738, -3.869, -0.684], [-3.869, -3.869, -0.684], [-3.869, 0.0, -0.684], [-7.738, -7.738, -0.684], [-7.738, -1.935, 0.684], [-3.869, -1.935, 0.684], [-3.869, 1.935, 0.684], [-7.738, -5.804, 0.684], [-5.804, -5.804, 2.052], [-5.804, -1.935, 2.052], [-1.935, -1.935, 2.052], [-9.673, -5.804, 2.052], [-5.804, -3.869, 3.42], [-5.804, 0.0, 3.42], [-1.935, 0.0, 3.42], [-9.673, -3.869, 3.42], [-7.738, -3.869, 4.788], [-3.869, -3.869, 4.788], [-3.869, 0.0, 4.788], [-7.738, -7.738, 4.788], [-7.716, -1.932, 6.193], [-3.89, -1.9, 6.189], [-3.936, 1.923, 6.154], [-7.686, -5.822, 6.134], [-1.934, 1.9, 7.368], [-5.784, -5.78, 7.561], [-5.844, 1.913, 7.57], [-5.797, -1.911, 7.612], [-9.657, -4.005, 8.79], [-5.694, -3.862, 8.94], [-1.937, 0.094, 8.932], [-5.951, 0.066, 9.095], [-7.685, -3.245, 10.024], [-3.767, 3.284, 10.184], [-3.956, 0.398, 10.402], [-2.4, -1.808, 10.691], [-8.796, -5.817, 10.898], [-7.927, -0.431, 11.081], [-6.041, -2.355, 12.001], [-6.521, -5.225, 12.133], [-8.541, -3.216, 12.692], [-4.286, 2.419, 12.769], [-6.371, 0.638, 12.864], [-2.011, 0.823, 12.975], [-4.031, -1.0, 12.952], [-5.194, -3.973, 14.187], [-6.664, -1.521, 14.185], [-7.466, -6.202, 14.35], [-9.902, -4.786, 14.478], [-5.942, 1.133, 15.343], [-2.638, 0.366, 15.457], [-8.213, -3.095, 15.797], [-5.025, -1.751, 16.384], [-3.639, 3.276, 16.688], [-6.262, -5.013, 16.575], [-4.347, 0.732, 17.562], [-8.755, -5.708, 17.578], [-7.617, -0.483, 17.454], [-2.445, -1.219, 18.252], [-6.545, -3.257, 18.723], [-9.803, -2.89, 18.798], [-3.206, 1.874, 19.815], [-5.465, -0.386, 19.816], [-0.791, 0.423, 19.821], [-4.025, -2.812, 19.829], [-8.345, -1.464, 20.869], [-7.971, -4.726, 20.821], [-2.416, -1.221, 21.392], [-10.788, -3.674, 22.048], [-5.56, -2.512, 22.2], [-4.348, 0.733, 22.094], [-6.219, -5.019, 23.015], [-6.833, 0.076, 23.182], [-1.835, 1.431, 22.937]]}, "structure_relaxed_in_r2scan": {"lattice_angstrom": [[-3.869, 3.869, 0.0], [-7.738, -7.738, 0.0], [-1.785, -3.998, 38.211]], "species": ["Zr", "Zr", "Zr", "Ir", "Ir", "Zr", "Zr", "Zr", "P", "Zr", "P", "Zr", "P", "P", "Zr", "Al", "Al", "Zr", "Al", "Al", "P", "P", "P", "P", "Al", "Al", "Al", "Al", "P", "P", "P", "P", "Al", "Al", "Al", "Al", "P", "P", "P", "P", "Al", "Al", "Al", "Al", "P", "P", "P", "P", "Al", "Al", "Al", "Al", "P", "P", "P", "P", "Al", "Al", "Al", "Al", "P", "P", "P", "P", "Al", "Al", "Al", "Al", "P", "P", "P", "P", "Al", "Al", "Al", "Al", "Zr", "Zr", "P", "P", "Zr", "Zr", "P", "P", "Zr", "Zr", "Ir", "Zr", "Ir", "Zr", "Zr", "Zr", "Zr", "Zr", "Ir", "Ir", "Zr", "Zr", "Zr", "Zr", "Zr", "Zr", "Zr", "Ir", "Ir", "Zr", "Zr", "Zr", "Zr", "Zr", "Ir", "Ir", "Zr", "Zr"], "cartesian_positions_angstrom": [[-6.428, 0.899, -14.394], [-6.797, -5.163, -13.992], [-9.96, -4.616, -13.859], [-8.089, -0.805, -13.153], [-4.749, 2.504, -12.989], [-5.68, -2.209, -13.044], [-3.38, 0.064, -12.768], [-7.963, -6.538, -11.623], [-6.125, -4.437, -11.468], [-8.538, -3.031, -11.461], [-2.537, 2.569, -11.246], [-7.054, 0.434, -11.042], [-4.88, -1.122, -10.834], [-1.742, -1.125, -10.811], [-3.337, 0.565, -9.594], [-5.789, -5.688, -9.107], [-6.527, -2.114, -9.269], [-3.807, 3.76, -9.106], [-8.647, -5.094, -9.227], [-1.981, -1.966, -8.58], [-5.864, -0.218, -7.637], [-5.782, -3.785, -7.682], [-9.571, -3.73, -7.441], [-1.968, 0.096, -7.41], [-7.624, -3.865, -6.162], [-3.889, -3.852, -6.208], [-3.958, -0.009, -6.157], [-7.681, -7.746, -6.097], [-7.738, -1.935, -4.788], [-3.869, -1.935, -4.788], [-3.869, 1.935, -4.788], [-7.738, -5.804, -4.788], [-5.804, -5.804, -3.42], [-5.804, -1.935, -3.42], [-1.935, -1.935, -3.42], [-1.935, 1.935, -3.42], [-5.804, -3.869, -2.052], [-5.804, 0.0, -2.052], [-1.935, 0.0, -2.052], [-9.673, -3.869, -2.052], [-7.738, -3.869, -0.684], [-3.869, -3.869, -0.684], [-3.869, 0.0, -0.684], [-7.738, -7.738, -0.684], [-7.738, -1.935, 0.684], [-3.869, -1.935, 0.684], [-3.869, 1.935, 0.684], [-7.738, -5.804, 0.684], [-5.804, -5.804, 2.052], [-5.804, -1.935, 2.052], [-1.935, -1.935, 2.052], [-9.673, -5.804, 2.052], [-5.804, -3.869, 3.42], [-5.804, 0.0, 3.42], [-1.935, 0.0, 3.42], [-9.673, -3.869, 3.42], [-7.738, -3.869, 4.788], [-3.869, -3.869, 4.788], [-3.869, 0.0, 4.788], [-7.738, -7.738, 4.788], [-7.722, -1.925, 6.189], [-3.89, -1.902, 6.18], [-3.929, 1.926, 6.145], [-7.679, -5.818, 6.126], [-1.924, 1.912, 7.363], [-5.782, -5.766, 7.577], [-5.843, 1.92, 7.564], [-5.804, -1.889, 7.613], [-9.637, -3.993, 8.785], [-5.714, -3.829, 8.916], [-1.897, 0.086, 8.909], [-5.913, 0.094, 9.102], [-7.683, -3.25, 10.036], [-3.739, 3.295, 10.208], [-3.906, 0.422, 10.394], [-2.354, -1.819, 10.724], [-8.841, -5.83, 10.934], [-8.016, -0.392, 11.079], [-6.028, -2.44, 12.013], [-6.447, -5.303, 12.172], [-8.461, -3.291, 12.725], [-4.187, 2.304, 12.734], [-6.4, 0.607, 12.886], [-1.939, 0.745, 13.014], [-4.044, -0.995, 12.929], [-5.142, -3.97, 14.255], [-6.684, -1.568, 14.145], [-7.459, -6.252, 14.324], [-9.915, -4.789, 14.514], [-5.932, 1.111, 15.361], [-2.637, 0.347, 15.475], [-8.197, -3.146, 15.807], [-5.0, -1.772, 16.444], [-3.63, 3.297, 16.693], [-6.263, -5.056, 16.6], [-4.336, 0.72, 17.576], [-8.798, -5.735, 17.559], [-7.597, -0.492, 17.432], [-2.422, -1.225, 18.256], [-6.543, -3.266, 18.708], [-9.806, -2.925, 18.786], [-3.215, 1.871, 19.823], [-5.481, -0.408, 19.815], [-0.79, 0.423, 19.82], [-4.024, -2.812, 19.817], [-8.366, -1.458, 20.863], [-7.999, -4.727, 20.808], [-2.435, -1.226, 21.41], [-10.813, -3.703, 22.076], [-5.575, -2.481, 22.182], [-4.38, 0.716, 22.092], [-6.261, -5.028, 22.982], [-6.922, 0.069, 23.137], [-1.81, 1.426, 22.903]]}}], "notes_on_the_results": {"notes": ["in cells 1 and 2 the two interfaces together are rich in the semiconductor's anions, as the search could choose among a face's endings and add atoms; a real contact with fewer to draw on could have another barrier", "the chemical potentials given are in the middle of the range that the two crystals allow; the search could add or remove atoms at those, as if from a reservoir, and the interface energy includes what that gained; had the two crystals been their only source, with pure elements left over, the same cells would give about 0.5 J/m², or less if those elements reacted in turn", "in all of its cells the two crystals have mixed, so the interface isn't abrupt: the barrier there is that of the mixed layer found, and not of the contact's own crystal and face, and the interface energy includes the heat of that reaction, as far as this thin cell and short search let it go"]}, "run_times": ["structure search with the learned potential PET-MAD, 3 runs (104 to 114 atoms): 478 to 689 s each on 16 vCPUs (AMD EPYC).", "r²SCAN relaxation in our DFT code, 2 runs (111 to 114 atoms): 200 to 205 s each on 16 vCPUs (AMD EPYC).", "r²SCAN single point in our DFT code (111 atoms): 328 s on 16 vCPUs (AMD EPYC).", "r²SCAN single point in our DFT code (114 atoms): 62 s on 16 vCPUs (AMD EPYC)."]}